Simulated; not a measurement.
{"formula": "InTaO4", "space_group": "P2/c", "property": "Seebeck coefficient against doping and temperature", "of": {"carriers": "electrons"}, "method": {"name": "Boltzmann equation at a constant relaxation time, on r²SCAN's bands with spin–orbit coupling", "program": "The DFT code and BoltzTraP2 26.3.1", "known_error": "In our only tests with gaps over 1 eV in r²SCAN, on three oxides and TiCoSb, whose gaps reach 2.2 eV, it fell short of all 14 measured coefficients, typically by a third."}, "notes": ["BoltzTraP2 interpolated the bands from 440 k-points that symmetry leaves distinct, and misses further points near the edges by about 2 meV.", "Each mass is that of one parabolic band with as many electrons and the same conductivity or Seebeck coefficient.", "The values without an axis are for grains of all orientations side by side. In so low a symmetry the axes are the conductivity's principal ones, which are found anew at each doping and temperature.", "While one sign of carrier conducts, the coefficient depends on how the relaxation time changes with energy, and not on its length. The second set of values has scattering in proportion to the density of states, which in doped crystals missed measurements by more, nearly always falling short, and sometimes had the wrong sign.", "Doping only moves the Fermi level in the static crystal's bands, which is crude at 10²¹ per cm³. Phonon drag and polarons are left out, and whether the crystal can be so doped or so heated isn't calculated.", "The remaining notes are on the crystal's structure and ground state.", "In a wide-gap oxide of Ti, V, Nb, Ta, Mo or W, the gap in r²SCAN is typically 0 to 15% below the measured edge of absorption, by our tests."], "caution": "Some of these results are doubtful; see the notes after them.", "values": {"net_doping_per_cm3": [1e+18, 1e+19, 1e+20, 1e+21], "seebeck_coefficient_microvolt_per_K": {"300 K": [-582, -385, -196, -71], "600 K": [-689, -491, -297, -141], "900 K": [-759, -561, -365, -188]}, "seebeck_coefficient_with_scattering_by_density_of_states_microvolt_per_K": {"300 K": [-524, -327, -143, -8], "600 K": [-613, -415, -221, -58], "900 K": [-676, -477, -282, -109]}, "seebeck_coefficient_by_axis_microvolt_per_K": {"best conducting": {"300 K": [-582, -384, -194, -72], "600 K": [-688, -490, -297, -146], "900 K": [-763, -565, -370, -196]}, "second": {"300 K": [-580, -383, -194, -50], "600 K": [-667, -469, -273, -98], "900 K": [-719, -520, -324, -216]}, "third": {"300 K": [-588, -390, -205, -99], "600 K": [-725, -527, -335, -178], "900 K": [-796, -598, -402, -139]}}, "conductivity_over_relaxation_time_1e18_per_ohm_m_s": {"300 K": [0.024, 0.23, 2.3, 17], "600 K": [0.019, 0.19, 1.9, 15], "900 K": [0.016, 0.16, 1.5, 14]}, "conductivity_over_relaxation_time_by_axis_1e18_per_ohm_m_s": {"best conducting": {"300 K": [0.037, 0.37, 3.6, 24], "600 K": [0.029, 0.29, 2.9, 23], "900 K": [0.025, 0.24, 2.4, 22]}, "second": {"300 K": [0.023, 0.23, 2.2, 15], "600 K": [0.017, 0.17, 1.7, 12], "900 K": [0.012, 0.12, 1.2, 10]}, "third": {"300 K": [0.011, 0.11, 1.1, 9.9], "600 K": [0.011, 0.11, 1.0, 10], "900 K": [0.01, 0.1, 1.0, 9.2]}}, "fermi_level_above_the_conduction_band_bottom_eV": {"300 K": [-0.11, -0.05, 0.02, 0.15], "600 K": [-0.29, -0.17, -0.04, 0.12], "900 K": [-0.49, -0.31, -0.13, 0.08]}, "conductivity_mass_in_electron_masses": {"300 K": [1.2, 1.2, 1.2, 1.7], "600 K": [1.5, 1.5, 1.5, 1.8], "900 K": [1.8, 1.8, 1.8, 2.0]}, "seebeck_mass_in_electron_masses": {"300 K": [2.0, 2.0, 2.0, 2.4], "600 K": [2.3, 2.3, 2.3, 2.8], "900 K": [2.6, 2.6, 2.6, 2.9]}, "highest_power_factor_over_relaxation_time_1e10_W_per_m_K2_s": {"300 K": 9.3, "600 K": 30, "900 K": 49}, "doping_at_that_power_factor_per_cm3": {"300 K": 2e+20, "600 K": 1e+21, "900 K": 1e+21}, "seebeck_coefficient_at_that_power_factor_microvolt_per_K": {"300 K": -148, "600 K": -141, "900 K": -188}, "gap_of_these_bands_eV": 4.25}, "structure": {"cell": {"a": 4.843, "b": 5.799, "c": 5.168, "beta": 91.31}, "sites": [["In", "2e", 0, 0.1772, 0.25], ["Ta", "2f", 0.5, 0.6733, 0.25], ["O", "4g", 0.2404, 0.1202, 0.5994], ["O", "4g", 0.2856, 0.3969, 0.0633]], "relaxed_in": "r²SCAN", "starting_structure": "a measured one from the Crystallography Open Database"}, "ground_state": {"method": "r²SCAN", "program": "dft", "energy_above_hull_meV_per_atom": 0, "magnetic_order": "none"}, "notes_on_the_results": {"notes": ["The bands have a gap of 4.25 eV, against a gap of 4.26 eV without spin–orbit coupling.", "Within 0.3 eV of their bottom, the conduction bands have minima at a point near k = (0.14, 0, 0.46) (2 valleys) and at a point near k = (0.27, 0.5, −0.36) (2 valleys, 0.18 eV higher). Here k is in the reciprocal axes of the conventional cell. Valleys with a barrier of under 15 meV between them count as one.", "The highest power factor is sought among the dopings of 10¹⁷ to 10²¹ per cm³ that give the coefficient the carriers' own sign, and leave the Fermi level within 0.5 eV of the gap. At 600 and 900 K it is still rising at one of those limits."]}, "run_times": {"this_property": ["r²SCAN+SOC single point with band energies, 4 runs (12 atoms, 72 k-points): from 21 s (bands at 5 k-points) to 2.0 min (bands at 299 k-points) on 16 vCPUs, summing to 3.4 min.", "BoltzTraP2, band interpolation and Boltzmann transport (12 atoms, 13 bands, 440 irreducible k-points): 33 s on 4 vCPUs (Intel Xeon).", "BoltzTraP2, band interpolation and search for valleys (12 atoms, 13 bands, 440 irreducible k-points): 25 s on 4 vCPUs (Intel Xeon).", "Together these used 58 vCPU-minutes."]}}